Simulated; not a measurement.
{"formula": "Th7Os3", "space_group": "P6_3mc", "property": "Mössbauer parameters", "of": {"nucleus": "189Os"}, "method": {"name": "r²SCAN", "program": "dft", "known_error": "These runs use's own PAW data, which differ from the ground state's."}, "notes": ["The parameters are for atoms at rest. Velocities are for the γ ray of 36.2 keV. The coupling is eQVzz, for the ground level's tabulated quadrupole moment Q of +860 mb (Stone, IAEA, INDC(NDS)-0833, 2021).", "The isomer shift is against a source of ¹⁸⁹Ir, from the density at the nucleus by a straight line that is fitted to the measured shifts of 5 sites. So few sites, none of them in an alloy, make the known error itself unsure, and three of them are complex ions, which we calculated in salts of our own choice. We haven't compared this nucleus's calculated couplings with measured ones.", "Spin–orbit coupling is left out, which can move the gradients at and beside Th and Os. In our tests it moved some heavy elements' by next to nothing, and Bi's in Bi₂Se₃ by over half.", "Where the asymmetry is near 1, the signs and Vzz's axis say little."], "values": {"sites": {"Os": {"isomer_shift_mm_per_s": -2.4, "quadrupole_coupling_mm_per_s": 15.98, "Vzz_1e21_V_per_m2": 22.4, "asymmetry": 0.9, "Vzz_axis": "at 51° to its shortest bond (to Th)"}}}, "structure": {"cell": {"a": 9.989, "c": 6.381}, "sites": [["Th", "2b", "1/3", "2/3", 0], ["Th", "6c", 0.126, 0.874, 0.2247], ["Th", "6c", 0.461, 0.539, 0.521], ["Os", "6c", 0.1867, 0.8133, 0.7653]], "relaxed_in": "r²SCAN", "starting_structure": "a calculated one from the Materials Project"}, "ground_state": {"method": "r²SCAN", "program": "dft", "energy_above_hull_meV_per_atom": 0, "magnetic_order": "none"}, "notes_on_the_results": {"notes": ["By Löwdin's projections in the DFT code, Os's d orbitals hold 7.08 electrons, and dxy + dx²−y² − (dxz + dyz)/2 − dz² is −0.02, with z along the axis of Vzz. These counts move charge from anions to cations, so they compare only between sites with like neighbours, and to about 0.03 electron. A positive imbalance makes Vzz more positive, but uneven p orbitals, which aren't counted, often outweigh it."]}, "run_times": {"this_property": ["r²SCAN single point with electric field gradients (20 atoms, 490 k-points): 56 s on 16 vCPUs (Intel Xeon).", "r²SCAN single point with electric field gradients on a coarser k-mesh as a check (20 atoms, 200 k-points): 2.5 min on 4 vCPUs (Intel Xeon).", "r²SCAN single point (20 atoms, 200 k-points): 38 s on 16 vCPUs (AMD EPYC).", "Together these used 35 vCPU-minutes."]}}